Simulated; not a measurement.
{"formula": "Cs4BeSb2", "space_group": "R-3m", "property": "relaxed structure and formation energy", "method": {"name": "r²SCAN+rVV10", "program": "dft"}, "notes": ["A learned potential took the relaxation's first steps, and DFT finished it. No distortion of lower symmetry was looked for, except any that an order of spins or orbitals brings, so the crystal may be unstable against one.", "The values with spin–orbit coupling rest on a further run, with no atom moved. All the others leave it out.", "The hull is built from a list of measured and predicted phases of these elements, in the same method. Most of those were relaxed by a learned potential and then loosely by DFT, which in a few left the potential's cell as it was.", "A label such as Cs1 counts that element's sites, in the structure's order.", "The formation energy is relative to bcc Cs, hcp Be and rhombohedral Sb.", "Our list of phases has no other structure of this formula, so none was compared.", "The gap in r²SCAN+rVV10 is typically 20 to 30% too narrow, by our tests."], "values": {"formation_energy_eV_per_atom": -0.524, "energy_above_hull_meV_per_atom": 4, "cohesive_energy_eV_per_atom": 2.32, "band_gap_eV": 1.41, "gap_is_direct": false, "least_direct_gap_eV": 1.6, "density_g_per_cm3": 3.79, "volume_Å3_per_atom": 49.13, "magnetic_order": "none", "formation_energy_with_spin_orbit_eV_per_atom": -0.526, "band_gap_with_spin_orbit_eV": 1.38, "least_direct_gap_with_spin_orbit_eV": 1.45, "dimensions_of_bonding": 3, "is_polar": false, "nearest_neighbours_Å": {"Be–Sb": 2.27, "Cs–Be": 3.79, "Cs–Sb": 3.81}, "neighbours": {"Cs1": "4 Sb (1 at 3.81 and 3 at 3.94 Å) and 7 Cs (3 at 4.40, 1 at 4.55 and 3 at 4.62 Å)", "Cs2": "3 Be at 3.79 Å, 3 Sb at 3.94 Å and 7 Cs (3 at 4.08, 1 at 4.55 and 3 at 4.62 Å)", "Be": "2 Sb at 2.27 Å (180° apart) and 6 Cs at 3.79 Å", "Sb": "1 Be at 2.27 Å and 7 Cs (1 at 3.81 and 6 at 3.94 Å)"}, "lowest_mixture_of_other_formulas": [{"formula": "Cs2Sb", "space_group": "Pnma", "share_of_atoms": 0.857, "formation_energy_eV_per_atom": -0.616, "structure_is_from": "the Materials Project"}, {"formula": "Be", "share_of_atoms": 0.143}], "energy_above_that_mixture_meV_per_atom": 4}, "structure": {"cell": {"a": 6.381, "c": 29.256}, "sites": [["Cs", "6c", 0, 0, 0.2077], ["Cs", "6c", 0, 0, 0.3634], ["Be", "3a", 0, 0, 0], ["Sb", "6c", 0, 0, 0.0775]], "relaxed_in": "r²SCAN+rVV10", "before_relaxation": {"source": "a calculated one, made by putting other elements into a structure from the Materials Project or the Crystallography Open Database and relaxing it with the learned potential PET-OMat", "space_group": "R-3m", "cell": {"a": 6.513, "c": 29.666}, "sites": [["Cs", "6c", 0, 0, 0.2086], ["Cs", "6c", 0, 0, 0.3684], ["Be", "3a", 0, 0, 0], ["Sb", "6c", 0, 0, 0.0774]]}}, "notes_on_the_results": {"notes": ["No moments survive from a start with parallel spins.", "The band gap is indirect, from the zone-boundary point k = (0.5, 0, 0.5) to Γ. The least direct gap lies at Γ. Here k is in the reciprocal axes of the conventional cell."], "on_the_method": {"known_error": "On compounds with a large volume per atom in our tests, it missed measured formation enthalpies by 0.06 eV per atom and volumes by 1.7% on average. Its competing phases and elements may have used any of our builds. Put on one zero, their energies agreed within 0.13 meV per atom in nine of ten, but about one magnetic run in fifty ended in another state."}}, "run_times": {"relaxation_and_ground_state": ["r²SCAN+rVV10 single point, 2 runs (7 atoms): 5 s (25 k-points) and 10 s (36 k-points, spin-polarised) on 4 vCPUs (Intel Xeon).", "r²SCAN+rVV10 relaxation (7 atoms, 36 k-points, 6 steps): 14 s on 4 vCPUs (Intel Xeon).", "r²SCAN+rVV10 relaxation (7 atoms, 108 k-points, 2 steps): 4 s on 16 vCPUs (AMD EPYC).", "r²SCAN+rVV10 single point with band energies, 2 runs (7 atoms, 36 k-points): 9 s (bands at 19 k-points) and 14 s (bands at 40 k-points) on 4 vCPUs (Intel Xeon).", "r²SCAN+rVV10+SOC single point with band energies (7 atoms, 25 k-points, bands at 10 k-points): 5 s on 16 vCPUs (AMD EPYC).", "Together these used 5.9 vCPU-minutes."]}}